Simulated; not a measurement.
{"formula": "Ag4TeS", "space_group": "C2/c", "property": "relaxed structure and formation energy", "method": {"name": "r²SCAN", "program": "dft", "known_error": "On compounds other than oxides and halides in our tests, it missed measured formation enthalpies by 0.06 eV per atom and volumes by 1.6% on average. Its competing phases and elements may have used any of our builds. Put on one zero, their energies agreed within 0.13 meV per atom in nine of ten, but about one magnetic run in fifty ended in another state."}, "notes": ["The values with spin–orbit coupling rest on a further run, with no atom moved. All the others leave it out.", "The hull is built from a list of measured and predicted phases of these elements, in the same method. Most of those were relaxed by a learned potential and then loosely by DFT, which in a few left the potential's cell as it was.", "In our tests the cohesive energies of 22 transition metals missed by 0.4 eV per atom on average, and a compound carries its elements' errors in proportion.", "A label such as Ag1 counts that element's sites, in the structure's order.", "The formation energy is relative to fcc Ag, trigonal Te and orthorhombic S₈.", "r²SCAN puts Cu's and Ag's filled d levels too high, so such a compound's gap is typically 0.6 to 1.1 eV too narrow, and can close."], "caution": "Some of these results are doubtful; see the notes after them.", "structure": {"cell": {"a": 14.257, "b": 6.935, "c": 6.099, "beta": 115.69}, "sites": [["Ag", "8f", 0.0938, 0.0633, 0.9941], ["Ag", "8f", 0.1637, 0.4902, 0.6485], ["Te", "4e", 0, 0.2877, 0.25], ["S", "4c", 0.25, 0.25, 0]], "relaxed_in": "r²SCAN", "before_relaxation": {"source": "a calculated one from the Alexandria database", "space_group": "C2/c", "cell": {"a": 14.483, "b": 6.84, "c": 6.176, "beta": 114.89}, "sites": [["Ag", "8f", 0.0929, 0.0667, 0.9909], ["Ag", "8f", 0.161, 0.4878, 0.6473], ["Te", "4e", 0, 0.2906, 0.25], ["S", "4c", 0.25, 0.25, 0]]}}, "values": {"formation_energy_eV_per_atom": -0.057, "energy_above_hull_meV_per_atom": 57, "cohesive_energy_eV_per_atom": 2.84, "band_gap_eV": 0.0, "states_at_fermi_level_per_eV_per_atom": 0.009, "unenhanced_sommerfeld_coefficient_mJ_per_K2_per_mol_of_atoms": 0.02, "density_g_per_cm3": 7.23, "volume_Å3_per_atom": 22.64, "magnetic_order": "none", "formation_energy_with_spin_orbit_eV_per_atom": -0.052, "band_gap_with_spin_orbit_eV": 0.0, "states_at_fermi_level_with_spin_orbit_per_eV_per_atom": 0.008, "dimensions_of_bonding": 3, "is_polar": false, "nearest_neighbours_Å": {"Ag–S": 2.56, "Ag–Te": 2.86}, "neighbours": {"Ag1": "1 S at 2.56 Å, 6 Ag at 2.84 to 3.26 Å and 2 Te at 2.86 and 2.91 Å", "Ag2": "2 S at 2.56 and 2.57 Å (128° apart), 2 Te at 2.90 and 3.08 Å and 4 Ag (2 at 3.05, 1 at 3.21 and 1 at 3.26 Å)", "Te": "8 Ag at 2.86 to 3.08 Å", "S": "6 Ag (4 at 2.56 and 2 at 2.57 Å)"}, "lowest_mixture_of_other_formulas": [{"formula": "Ag2S", "space_group": "Cmcm", "share_of_atoms": 0.5, "formation_energy_eV_per_atom": -0.125, "structure_is_from": "the Materials Project"}, {"formula": "Ag2Te", "space_group": "P2_1/c", "share_of_atoms": 0.5, "formation_energy_eV_per_atom": -0.103, "structure_is_from": "our own calculations"}], "energy_above_that_mixture_meV_per_atom": 57}, "measured": ["Measured on Ag4TeS (cervelleite, P21/c): density 8.53 g/cm³ (X-ray density)."], "notes_on_the_results": {"notes": ["DFT reaches this structure both by itself and after a learned potential has taken the relaxation's first steps. No distortion of lower symmetry was looked for, except any that an order of spins or orbitals brings, so the crystal may be unstable against one.", "The states at the Fermi level are averaged over about 0.1 eV. The mesh of k-points doesn't resolve so few, so they and the Sommerfeld coefficient are only rough.", "Through its 2 Te and 1 S, Ag1 shares edges with 2 Ag, and corners with 15 Ag (Ag–Te/S–Ag 64 to 180°). Through its 2 Te and 2 S, Ag2 shares edges with 4 Ag, and corners with 16 Ag (Ag–S/Te–Ag 77 to 180°).", "Another structure of this formula, one from Alexandria in space group Imma, lies 4 meV per atom below the crystal, which counts as a tie, and its volume is about 2% smaller.", "No moments survive from a start with parallel spins.", "It has no gap, as the valence and conduction bands overlap, by at least 0.03 eV.", "With spin–orbit coupling any gap is at most 0.05 eV."]}, "run_times": {"relaxation_and_ground_state": ["The learned potential PET-MAD, first guess at the structure, which DFT may not use (12 atoms): 14 s on 4 vCPUs (Intel Xeon).", "r²SCAN single point, 5 runs (12 atoms): from 9 s (48 k-points, light settings) to 19 s (147 k-points) on 4 vCPUs (AMD EPYC), summing to 66 s.", "r²SCAN single point, 3 runs (12 atoms): from 9 s (192 k-points) to 15 s (320 k-points) on 16 vCPUs (AMD EPYC), summing to 33 s.", "r²SCAN relaxation (12 atoms, 75 k-points, 7 steps): 17 s on 16 vCPUs (AMD EPYC).", "r²SCAN relaxation (12 atoms, 32 k-points, 4 steps): 12 s on 4 vCPUs (AMD EPYC).", "r²SCAN single point with band energies, 3 runs (12 atoms, 200 k-points): from 11 s (bands at 16 k-points) to 28 s (bands at 243 k-points) on 16 vCPUs (AMD EPYC), summing to 53 s.", "r²SCAN single point with density of states (12 atoms, 75 k-points, 600-point k-mesh for the density of states): 22 s on 16 vCPUs (AMD EPYC).", "r²SCAN+SOC single point with density of states (12 atoms, 75 k-points, 600-point k-mesh for the density of states): 4.4 min on 16 vCPUs (AMD EPYC).", "r²SCAN+SOC single point with band energies (12 atoms, 75 k-points, bands at 13 k-points): 19 s on 16 vCPUs (AMD EPYC).", "Together these used 1.9 vCPU-hours."]}}